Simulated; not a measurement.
{"formula": "Ba2AsSe3Br", "space_group": "Pnma", "property": "point defect", "of": {"defect": "Br on Se's site", "site": ["Se", "8d", 0.209, 0.0017, 0.4175]}, "method": {"name": "DD-RSH-CAM supercell at one k-point, with the atoms held where r²SCAN+rVV10 left them after a search in PBEsol, and corrected for its size", "program": "VASP 6.6.1, with our DFT code for the band gap and the permittivities, and pydefect 0.10.1 for the correction"}, "notes": ["Charges from +1 to −1 were calculated, in a supercell of 56 atoms whose images lie 12.3 Å apart. There, at one mean-value k-point, away from Γ, VASP relaxed twelve defect structures with PBEsol, and then, with r²SCAN+rVV10, the best at each charge that the defect held. A relaxation stops, often at its first step in the second functional, once it is predicted to gain under 4 meV more in the first or 8 meV in the second, and that gain is counted. One that runs out of steps may have up to 50 meV left. The size correction (after Kumagai and Oba) uses a static permittivity of 9 to 25 by axis. Of two sites it is on the one that is lowest at a charge of +1, by 0.01 eV in PBEsol. Its other charges were started only there, and on another site its levels may differ.", "Only the nearest neighbours are listed, so longer bonds may be left out.", "The remaining notes are on the crystal's structure and ground state.", "The gap in r²SCAN+rVV10 is typically 20 to 30% too narrow, by our tests."], "structure": {"cell": {"a": 12.281, "b": 7.091, "c": 9.993}, "sites": [["Ba", "4c", 0.1291, 0.25, 0.1421], ["Ba", "4c", 0.1592, 0.25, 0.6901], ["As", "4c", 0.4117, 0.25, 0.9715], ["Se", "4c", 0.395, 0.25, 0.2089], ["Se", "8d", 0.209, 0.0017, 0.4175], ["Br", "4c", 0.4479, 0.25, 0.6081]], "relaxed_in": "r²SCAN+rVV10", "starting_structure": "a calculated one from the Open Quantum Materials Database"}, "values": {"host_band_gap_eV": 3.18, "stable_charges": [1, 0, -1], "transition_levels": [{"charges": "+1/0", "above_valence_band_eV": 1.41, "below_conduction_band_eV": 1.76}, {"charges": "0/-1", "above_valence_band_eV": 1.94, "below_conduction_band_eV": 1.23}]}, "ground_state": {"method": "r²SCAN+rVV10", "program": "our DFT code", "energy_above_hull_meV_per_atom": 0, "magnetic_order": "none"}, "notes_on_the_results": {"notes": ["VASP then ran DD-RSH-CAM on three of the defect's structures and on the perfect cell, with the atoms held. Those are the states that were stable in r²SCAN or might become so, and the hybrid hasn't tested any other charge. The valence-band top is the perfect cell's highest level, moved by r²SCAN's step from its k-point to the true top, and the gap of 3.2 eV is DD-RSH-CAM's by our DFT code. DD-RSH-CAM's share of exact exchange falls from 100% at short range to 19% at long range, which is the inverse of the crystal's electronic permittivity, and is half way between at 0.4 Å.", "As the Fermi level rises through the gap, the defect's charge goes from +1 to 0, then −1. (+1/0) lies 1.41 eV above the valence-band top and 1.76 eV below the conduction-band bottom. (0/−1) lies 1.94 eV above the valence-band top and 1.23 eV below the conduction-band bottom.", "Counting from the valence-band top, the study from r²SCAN+rVV10's energies, in HSE06's gap of 2.6 eV, has (+1/0) at 0.98 eV; (0/−1) at 1.45 eV. That puts (+1/0) 1.61 eV and (0/−1) 1.15 eV below HSE06's conduction-band bottom.", "At a charge of +1, it has 1 As at 2.60 Å and 3 Ba at 3.39 to 3.44 Å, where Se had 1 As at 2.38 Å and 3 Ba at 3.30 to 3.41 Å. At a charge of 0, with one unpaired electron and 58% of the atoms' spin on one As, it has 4 Ba at 3.25 to 3.46 Å, 1 As at 3.47 Å, 4 Se at 3.48 to 3.77 Å and 1 Br at 3.84 Å, where Se had 1 As at 2.38 Å, 4 Ba at 3.30 to 3.49 Å, 4 Se at 3.52 to 3.65 Å and 1 Br at 3.92 Å, and one As atom has moved 1.1 Å away from the defect's site. At a charge of −1, it has 4 Ba at 3.24 to 3.47 Å, 4 Se at 3.45 to 3.74 Å, 1 As at 3.62 Å and 1 Br at 3.90 Å, where Se had 1 As at 2.38 Å, 4 Ba at 3.30 to 3.49 Å, 4 Se at 3.52 to 3.65 Å and 1 Br at 3.92 Å, and one As atom has moved 1.2 Å away from the defect's site."], "on_the_method": {"known_error": "This sort of defect wasn't checked systematically, but donors' levels deeper than 0.1 eV were 0.4 eV from measured ones on average, and anion vacancies' 0.2 eV."}}, "run_times": {"this_property": ["Our DFT code, r²SCAN DFPT permittivity and Born charges with their ground state (28 atoms, 24 k-points, 72-point k-mesh for the density and further k-points of its own for the field's response): 7.6 min on 16 vCPUs (Intel Xeon).", "Our DFT code, RPA@r²SCAN dielectric matrix at one q-point with its ground state (28 atoms, 2 k-points, 3,630 empty bands, 100 eV screening cutoff): 11 min on 16 vCPUs (Intel Xeon).", "Our DFT code, DD-RSH-CAM single point (28 atoms, 12 k-points): 4.9 min on 32 vCPUs (Intel Xeon).", "Our DFT code, DD-RSH-CAM's screened stand-in single point with band energies (28 atoms, 12 k-points, bands at 3 k-points): 5.9 min on 32 vCPUs (Intel Xeon).", "Our DFT code, r²SCAN single point (28 atoms, 12 k-points): 19 s on 4 vCPUs (Intel Xeon).", "Our DFT code, r²SCAN single point (28 atoms, 54 k-points): 11 s on 16 vCPUs (AMD EPYC).", "Our DFT code, r²SCAN single point with band energies, 3 runs (28 atoms): from 14 s (24 k-points, bands at 4 k-points) to 52 s (12 k-points, bands at 49 k-points) on 16 vCPUs (Intel Xeon), summing to 99 s.", "Our DFT code, HSE06 single point with band energies (28 atoms, 12 k-points, bands at 3 k-points): 6.1 min on 32 vCPUs (Intel Xeon).", "Our DFT code, r²SCAN DFPT Γ-point phonons, permittivity and Born charges with their ground state (28 atoms, 24 k-points, 72-point k-mesh for the density and further k-points of its own for the field's response): 9.6 min on 16 vCPUs (Intel Xeon).", "Our DFT code, r²SCAN DFPT Γ-point phonons with their ground state (28 atoms, 72 k-points): 7.7 min on 16 vCPUs (Intel Xeon).", "pydefect, finite-size charge corrections, 13 runs: 2 to 3 s each on 4 vCPUs, summing to 29 s.", "Its runs, timed or not, include those on the perfect crystal, and the semilocal search for the defect's structures."]}}